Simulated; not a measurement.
{"formula": "Ca3SnI8", "space_group": "R-3m", "property": "Bader charges", "method": {"name": "r²SCAN+rVV10, with Bader's analysis of the density", "program": "our DFT code", "known_error": "In our tests on over 100 crystals, our DFT code's and VASP's mean charges of an element differed by 0.01 e in the median, and by about 0.3 e at most, in perchlorates, where our DFT code's match a calculation with all the electrons."}, "notes": ["Sites are numbered by element in the order of the structure's list, and are given only where an element's atoms differ by 0.05 e or more.", "A Bader charge is not an oxidation state: in a salt it's usually smaller, and in an alloy it also counts how the atoms share the space.", "Our own script averages the atoms' charges, and gives any maximum of the density on a bond between two like atoms of a non-metal or metalloid to those atoms.", "The values leave out spin–orbit coupling.", "The remaining notes are on the crystal's structure and ground state.", "The gap of a halide in r²SCAN+rVV10 is typically 25 to 35% too narrow, by our tests."], "structure": {"cell": {"a": 8.972, "c": 20.99}, "sites": [["Ca", "9d", 0.5, 0, 0.5], ["Sn", "3b", 0, 0, 0.5], ["I", "6c", 0, 0, 0.2508], ["I", "18h", 0.1644, 0.8356, 0.0817]], "relaxed_in": "r²SCAN+rVV10", "starting_structure": "a calculated one from the Alexandria database"}, "values": {"mean_charges_e": {"Ca": 1.52, "Sn": 0.97, "I": -0.69}, "charges_of_unlike_sites_e": {"I1": -0.76, "I2": -0.67}, "mean_basin_volumes_Å3": {"Ca": 14.6, "Sn": 24.9, "I": 51.7}}, "ground_state": {"method": "r²SCAN+rVV10", "program": "our DFT code", "energy_above_hull_meV_per_atom": 2, "magnetic_order": "none"}, "notes_on_the_results": {"notes": ["The remaining notes are on the crystal's structure and ground state.", "The crystal's relaxation began in space group C2/m with 12 atoms in the primitive cell, and ended within 0.03 Å of the higher symmetry of space group R-3m."]}, "run_times": {"this_property": ["Our DFT code, r²SCAN+rVV10 single point with Bader charges (12 atoms, 96 k-points): 60 s on 16 vCPUs (Intel Xeon)."]}}